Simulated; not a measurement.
{"formula": "Zn2SiTe4", "space_group": "I-42m", "property": "piezoelectric response", "method": {"name": "r²SCAN+rVV10, from the Berry phases and stresses of strained cells, the Born charges and the vibrations at Γ, at 0 K, with the response to a field in r²SCAN", "program": "dft", "known_error": "In our tests of r²SCAN on three crystals like wurtzite, d₃₃ was 2 to 20% from the measured one, and a soft crystal's coefficients, or those whose electrons' and atoms' parts largely cancel, can be much further off."}, "notes": ["The coefficients are the independent ones of one domain, in Voigt's notation, with x along a and y in the plane of a and b. e is for a held strain, and d for a free crystal. Both change sign in the inverted crystal.", "The values leave out spin–orbit coupling.", "The remaining notes are on the crystal's structure and ground state.", "The gap in r²SCAN+rVV10 is typically 20 to 30% too narrow, by our tests.", "With spin–orbit coupling a gap in r²SCAN+rVV10 is usually too narrow, so it needn't be nearer the real one than the gap without."], "caution": "Some of these results are doubtful; see the notes after them.", "structure": {"cell": {"a": 6.09, "c": 11.241}, "sites": [["Zn", "4d", 0, 0.5, 0.25], ["Si", "2a", 0, 0, 0], ["Te", "8i", 0.2474, 0.2474, 0.3856]], "relaxed_in": "r²SCAN+rVV10", "starting_structure": "a calculated one, made by putting other elements into a structure from the Materials Project or the Crystallography Open Database and relaxing it with the learned potential PET-OMat"}, "values": {"largest_longitudinal_e_C_per_m2": 0.07, "largest_longitudinal_d_pC_per_N": 1.3, "largest_shear_d_pC_per_N": 3.4, "size_of_hydrostatic_d_pC_per_N": 0.0, "largest_longitudinal_g_mV_m_per_N": 13.8, "largest_thickness_coupling_k2_percent": 0.1, "largest_shear_thickness_coupling_k2_percent": 0.2, "largest_clamped_film_e31f_C_per_m2": 0.07, "largest_harvesting_figure_GPa": 0.06, "e_C_per_m2": {"e14": -0.05, "e36": -0.07}, "d_pC_per_N": {"d14": -1.6, "d36": -3.4}, "elastic_constants_GPa": {"C11": 56.0, "C12": 17.8, "C13": 31.5, "C33": 52.1, "C44": 32.1, "C66": 21.9}}, "ground_state": {"method": "r²SCAN+rVV10", "program": "dft", "energy_above_hull_meV_per_atom": 13, "magnetic_order": "none"}, "notes_on_the_results": {"notes": ["The longitudinal e is largest in size along (x, y, z) = (0.58, 0.58, 0.58), at −0.07 C/m². Of that, +0.52 comes from the electrons with the atoms held, and −0.59 from the atoms' shifts.", "A plate's most nearly longitudinal thickness vibration has a coupling k² of up to 0.1%, with the plate's normal along (x, y, z) = (0.59, 0.59, 0.54). Along it, the static permittivity with the cell held is 10.4, and the stiffness against stretching is 74 GPa. A shear thickness vibration's k² is up to 0.2%, with the normal along (x, y, z) = (0.74, 0.00, 0.67). Its motion is along (x, y, z) = (0.00, 1.00, 0.00), with an e of 0.06 C/m² in size and a stiffness at zero field of 26.5 GPa. The static permittivity along that normal is 10.4.", "In a film that its substrate holds in the plane, the transverse coefficient e₃₁,f, which is the charge on its faces for a stretch in the plane, is up to 0.07 C/m² in size, with the film's normal along c. With that normal, e₃₁,f is −0.07 C/m² for a stretch along (x, y, z) = (0.71, 0.71, 0.00), against +0.07 for one across that. Of the −0.07, +0.50 comes from the electrons with the atoms held, and −0.57 from the atoms' shifts, to which the vibration at 179 cm⁻¹ (79% Zn and 21% Te, by kinetic energy) gives −0.40. The harvesting figure e₃₁,f²/ε is up to 0.06 GPa, with the normal along c, where the film's relative permittivity is 10.4.", "In size, the largest longitudinal d is 1.3 pC/N, along (x, y, z) = (0.58, 0.58, 0.58). The largest voltage coefficient g of a plate with electrodes on its faces, which is d over the free crystal's permittivity, both along its normal, is 13.8 mV m/N, along (x, y, z) = (0.58, 0.58, 0.58). The largest shear coefficient of any cut is 3.4 pC/N in size, with the field along c, and the shear in the plane normal to the field. The crystal isn't polar, so an equal pressure on all sides gives no polarisation.", "No total e here reaches 0.1 C/m², and two programs' values can differ by 0.02 C/m², so e and the figures that follow from it are rough."]}, "run_times": {"this_property": ["r²SCAN+rVV10 finite-difference Γ-point phonons with their ground state (7 atoms, 75 k-points): 2.4 min on 4 vCPUs (Intel Xeon Platinum 8175M).", "r²SCAN DFPT permittivity and Born charges with their ground state (7 atoms, 75 k-points, further k-points of its own for the field's response): 59 s on 4 vCPUs (Intel Xeon 6975P-C).", "r²SCAN+rVV10 single point with Berry-phase polarisation, 5 runs (7 atoms, 6×6×6 k-mesh): 15 to 33 s each on 4 vCPUs (AMD EPYC), summing to 1.9 min.", "Together these used 21 vCPU-minutes."]}}